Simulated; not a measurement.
{"formula": "Ac2AgNiO6", "space_group": "P2_1/c", "property": "Bader charges", "method": {"name": "r²SCAN+U (U = 2.4 eV on Ni), with Bader's analysis of the density", "program": "our DFT code", "known_error": "In our tests on over 100 crystals, our DFT code's and VASP's mean charges of an element differed by 0.01 e in the median, and by about 0.3 e at most, in perchlorates, where our DFT code's match a calculation with all the electrons."}, "notes": ["Sites are numbered by element in the order of the structure's list, and are given only where an element's atoms differ by 0.05 e or more.", "A Bader charge is not an oxidation state: in a salt it's usually smaller, and in an alloy it also counts how the atoms share the space.", "Our own script averages the atoms' charges, and gives any maximum of the density on a bond between two like atoms of a non-metal or metalloid to those atoms.", "Electrons between the atoms, as in an electride, count as an atom's unless the density has a maximum there.", "The values leave out spin–orbit coupling.", "The remaining notes are on the crystal's structure and ground state.", "r²SCAN+U can choose the wrong magnetic order, or give one to a crystal that really has none."], "caution": "The crystal's structure or ground state is in some doubt; see the notes after the results.", "structure": {"cell": {"a": 5.812, "b": 5.672, "c": 9.732, "beta": 125.57}, "sites": [["Ag", "2a", 0, 0, 0], ["Ni", "2d", 0.5, 0, 0.5], ["Ac", "4e", 0.2564, 0.0155, 0.7521], ["O", "4e", 0.1887, 0.0055, 0.2558], ["O", "4e", 0.2864, 0.7231, 0.0358], ["O", "4e", 0.318, 0.2451, 0.0356]], "relaxed_in": "r²SCAN+U (U = 2.4 eV on Ni)", "starting_structure": "a calculated one from the Alexandria database"}, "values": {"mean_charges_e": {"Ag": 1.16, "Ni": 1.41, "Ac": 2.29, "O": -1.19}, "charges_of_unlike_sites_e": {"O1": -1.16, "O2": -1.21, "O3": -1.21}, "mean_basin_volumes_Å3": {"Ag": 11.9, "Ni": 7.3, "Ac": 20.3, "O": 11.8}}, "ground_state": {"method": "r²SCAN+U", "program": "our DFT code", "energy_above_hull_meV_per_atom": 76, "magnetic_order": "antiferromagnetic", "kind_of_order_is_decided_in_this_method": false}, "notes_on_the_results": {"notes": ["The remaining notes are on the crystal's structure and ground state.", "The magnetic order is undecided, since the lowest states are too close to rank with confidence.", "The crystal comes out as a metal with its U, which suits insulators: a U favours moments, and an order of charges or orbitals that would open a gap can be missed."]}, "run_times": {"this_property": ["Our DFT code, r²SCAN+U single point with Bader charges (40 atoms, 200 k-points, spin-polarised): 25 min on 16 vCPUs (Intel Xeon)."]}}